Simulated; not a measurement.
{"formula": "BiRhTeO6", "space_group": "P-31c", "property": "electric field gradients and quadrupole couplings", "method": {"name": "r²SCAN", "program": "dft", "known_error": "In our tests on 74 crystals, 83 quadrupole couplings of various elements lay typically 10% from the measured ones, and within 25% four times in five, though small ones can be far off."}, "notes": ["The gradients are for atoms at rest. Vzz is the tensor's principal value of largest size. A coupling is the size of eQVzz/h, for the isotope's tabulated quadrupole moment Q (Stone, IAEA, INDC(NDS)-0833, 2021, and for Bi arXiv:2503.19488). The gradients are calculated with harder PAW data than usual, which can change the gradients at elements other than Bi by about a tenth.", "Spin–orbit coupling is left out, which can move the gradients at and beside Bi and Te. In our tests it moved some heavy elements' by next to nothing, and Bi's in Bi₂Se₃ by over half.", "The remaining notes are on the crystal's structure and ground state.", "In our tests on compounds of Rh, Ir, Pd, Pt or Au with oxygen or a halogen, the gap in r²SCAN was typically 30 to 50% narrower than HSE06's, which may itself be too wide.", "With spin–orbit coupling a gap in r²SCAN is usually too narrow, so it needn't be nearer the real one than the gap without."], "structure": {"cell": {"a": 5.24, "c": 9.946}, "sites": [["Bi", "2b", 0, 0, 0], ["Rh", "2c", "1/3", "2/3", 0.25], ["Te", "2d", "2/3", "1/3", 0.25], ["O", "12i", 0.012, 0.3706, 0.6414]], "relaxed_in": "r²SCAN", "starting_structure": "a calculated one from the Alexandria database"}, "values": {"sites": {"Bi": {"Vzz_1e21_V_per_m2": -14.1, "asymmetry": 0.0, "Vzz_axis": "along c", "isotope": "209Bi", "quadrupole_coupling_size_MHz": 144, "highest_NQR_line_MHz": 24.0}, "Rh": {"Vzz_1e21_V_per_m2": -1.59, "asymmetry": 0.0}, "Te": {"Vzz_1e21_V_per_m2": 5.75, "asymmetry": 0.0}, "O": {"Vzz_1e21_V_per_m2": -12.1, "asymmetry": 0.55, "isotope": "17O", "quadrupole_coupling_size_MHz": 7.46, "highest_NQR_line_MHz": 2.13}}}, "ground_state": {"method": "r²SCAN", "program": "dft", "energy_above_hull_meV_per_atom": 0, "magnetic_order": "none"}, "notes_on_the_results": {"notes": ["By Löwdin's projections, Bi's p orbital along the axis of Vzz holds 0.51 electrons, and the two across it 0.46 each on average. These counts move charge from anions to cations, so they compare only between sites with like neighbours, and to about 0.03 electron. In our tests an imbalance of under 0.2 electron followed the gradient poorly."]}, "run_times": {"this_property": ["r²SCAN single point with electric field gradients (18 atoms, 196 k-points, 800 eV cutoff): 27 s on 4 vCPUs (AMD EPYC).", "r²SCAN single point (18 atoms, 196 k-points): 24 s on 4 vCPUs (AMD EPYC).", "Together these used 3.4 vCPU-minutes."]}}